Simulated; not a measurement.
{"formula": "PrCo(CN)6", "space_group": "P6_3/mmc", "property": "effective masses", "method": {"name": "r²SCAN without spin–orbit coupling or phonons, as the bare bands' conductivity masses, averaged over each edge's carriers at 300 K", "program": "Our DFT code and BoltzTraP2 26.3.1"}, "notes": ["A carrier's mass is the harmonic mean over directions.", "The distance to the next band is the least at one k-point, among the states within 0.1 eV of the edge.", "Real 4f levels, which are left out, can lie within the gap, and then take the place of a band edge.", "The remaining notes are on the crystal's structure and ground state.", "Pr is calculated as trivalent, with its 4f electrons held in the core, so their moment and levels are left out. Its PAW file is pslibrary's, regenerated with an added f projector that was set by agreement with VASP.", "The gap in r²SCAN is usually too narrow, but the 4f levels that are left out, above all Pr's and Tb's, can really lie inside a wide gap, and make the real one narrower still.", "r²SCAN puts the magnetic metals Cr, Fe and Co too low in energy beside many of their compounds, so this crystal's energy above the hull may be too high."], "caution": "Some of these results are doubtful; see the notes after them.", "structure": {"cell": {"a": 7.628, "c": 13.257}, "sites": [["Pr", "2c", "1/3", "2/3", 0.25], ["Co", "2a", 0, 0, 0], ["C", "12k", 0.1151, 0.2302, 0.0816], ["N", "12k", 0.1861, 0.3722, 0.1329]], "relaxed_in": "r²SCAN", "starting_structure": "a calculated one from the Materials Project"}, "values": {"electron_mass_mₑ": 1.6, "electron_masses_by_direction_mₑ": {"in the ab plane": 1.7, "along c": 1.5}, "electron_density_of_states_mass_mₑ": 1.6, "effective_density_of_conduction_states_at_300_K_per_cm3": 4.9e+19, "conduction_bottom_at": "Γ", "distance_to_the_next_conduction_band_eV": 0.07, "hole_mass_mₑ": 5.5, "hole_masses_by_direction_mₑ": {"in the ab plane": 12, "along c": 2.6}, "hole_density_of_states_mass_mₑ": 10, "effective_density_of_valence_states_at_300_K_per_cm3": 8.4e+20, "valence_top_at": "M", "distance_to_the_next_valence_band_eV": 0.0}, "ground_state": {"method": "r²SCAN", "program": "our DFT code", "energy_above_hull_meV_per_atom": 245, "magnetic_order_without_4f_moments": "none"}, "notes_on_the_results": {"notes": ["A check of the slopes at some points suggests that the interpolation makes the holes about 7% too light."], "on_the_method": {"known_error": "We have no test on bands as narrow as its holes', whose masses depend strongly on the functional, and whose real carriers often hop as small polarons."}}, "run_times": {"this_property": ["Our DFT code, r²SCAN single point with band energies, 5 runs (28 atoms, 18 k-points): from 10 s (bands at 21 k-points) to 46 s (bands at 320 k-points) on 16 vCPUs (AMD EPYC), summing to 2.5 min.", "BoltzTraP2, band interpolation and Boltzmann transport (28 atoms, 12 bands, 194 irreducible k-points): 4 s on 4 vCPUs (AMD EPYC).", "Together these used 41 vCPU-minutes."]}}